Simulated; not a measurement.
{"formula": "Sc2MnGeC", "space_group": "P4/mmm", "property": "magnetic moments under pressure", "method": {"name": "r²SCAN, from cells of slightly less and more volume with the shape and atoms relaxed, at 0 K", "program": "dft", "known_error": "In our tests of r²SCAN on three strongly magnetic metals, the net moment's fall with pressure was within 12% of the measured one in two of them, but three times too small in YFe₂, and in 29 crystals whose d ln m/d ln V was 1 or more, another meta-GGA found no magnetic order in half, and typically differed by a factor of two in the rest."}, "notes": ["The remaining notes are on the crystal's structure and ground state.", "r²SCAN can give a metal moments that are too large, or that the real one lacks, and can choose the wrong order."], "caution": "The crystal's structure or ground state is in some doubt; see the notes after the results.", "structure": {"cell": {"a": 4.488, "c": 3.974}, "sites": [["Sc", "2e", 0, 0.5, 0.5], ["Mn", "1a", 0, 0, 0], ["Ge", "1c", 0.5, 0.5, 0], ["C", "1b", 0, 0, 0.5]], "relaxed_in": "r²SCAN", "starting_structure": "a calculated one from the Alexandria database"}, "values": {"log_moment_slope_with_log_volume": 0.64, "hydrostatic_bulk_modulus_GPa": 109}, "ground_state": {"method": "r²SCAN", "program": "dft", "energy_above_hull_meV_per_atom": 0, "magnetic_order": "antiferromagnetic"}, "notes_on_the_results": {"notes": ["With 2% less and more volume (steps of 0.02 in ln V), and the shape and atoms relaxed, in the same magnetic order, the pressure changes by +2.26 and −2.09 GPa, which is a bulk modulus of 109 GPa. Each 1% of volume changes a by 0.33% and c by 0.34%.", "The integral of the spin density's size, which is 0.85 μB per atom, changes by −1.31% when squeezed and by +1.24% when stretched, so d ln m/d ln V is 0.64.", "The remaining notes are on the crystal's structure and ground state.", "In its magnetic order, a distortion strains the crystal by up to 0.3%, which is averaged out in the structure that is given."]}, "run_times": {"this_property": ["r²SCAN relaxation in a fixed cell, 6 runs (10 atoms, 540 k-points, spin-polarised, 1 step): 20 to 28 s each on 16 vCPUs (Intel Xeon), summing to 2.4 min."]}}